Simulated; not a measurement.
{"formula": "LaY3", "space_group": "P6_3/mmc", "property": "a calculation that gave no result", "of": {"calculation": "magnetocrystalline anisotropy", "settings": {"functional": "r2SCAN", "self-consistent": false}}, "method": {"name": "magnetocrystalline anisotropy, for the crystal as relaxed in r²SCAN", "program": "dft"}, "notes": ["The remaining notes are on the crystal's structure and ground state.", "r²SCAN can give a metal moments that are too large, or that the real one lacks, and can choose the wrong order."], "caution": "The crystal's structure or ground state is in some doubt; see the notes after the results.", "structure": {"cell": {"a": 7.411, "c": 5.933}, "sites": [["La", "2c", "1/3", "2/3", 0.25], ["Y", "6h", 0.8368, 0.6736, 0.25]], "relaxed_in": "r²SCAN", "starting_structure": "a calculated one from the Alexandria database"}, "ground_state": {"method": "r²SCAN", "program": "dft", "energy_above_hull_meV_per_atom": 26, "magnetic_order": "ferromagnetic", "kind_of_order_is_decided_in_this_method": false}, "notes_on_the_results": {"notes": ["The anisotropy is not settled, since the spins' response to spin–orbit coupling could not be solved.", "The remaining notes are on the crystal's structure and ground state.", "Learned potentials relaxed some other structures of this formula and put them higher, and DFT didn't calculate them, so one may still be lower.", "The magnetic order is undecided, since the lowest states are too close to rank with confidence."]}, "run_times": {"this_calculation": ["r²SCAN single point with force-theorem magnetic anisotropy, stopped by an error (8 atoms, 175 k-points, spin-polarised): 25 s on 16 vCPUs (AMD EPYC)."]}}